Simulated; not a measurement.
{"formula": "MgMnO2", "space_group": "R-3m", "property": "band gap and magnetic moments under pressure", "method": {"name": "r²SCAN+U (U = 1.7 eV on Mn), from cells of slightly less and more volume with the shape and atoms relaxed, at 0 K", "program": "dft", "known_error": "In our tests of r²SCAN on nine mostly stiff crystals without moments, the gap's dE/d ln V was on average 1.0 eV from the measured one and its dE/dP 7 meV per GPa, though a soft crystal's error per GPa can be many times that, and those tests say nothing of a magnet's slopes."}, "notes": ["The remaining notes are on the crystal's structure and ground state.", "In our tests on oxides of divalent Mn or Ni, the gap in r²SCAN with a U was mostly too narrow, by up to 1.8 eV.", "r²SCAN+U can choose the wrong magnetic order, or give one to a crystal that really has none."], "caution": "The crystal's structure or ground state is in some doubt; see the notes after the results.", "structure": {"cell": {"a": 3.049, "c": 15.12}, "sites": [["Mg", "3a", 0, 0, 0], ["Mn", "3b", 0, 0, 0.5], ["O", "6c", 0, 0, 0.2553]], "relaxed_in": "r²SCAN+U (U = 1.7 eV on Mn)", "starting_structure": "a calculated one from the Alexandria database"}, "values": {"gap_slope_with_pressure_meV_per_GPa": 25.9, "gap_slope_with_log_volume_eV": -4.21, "least_direct_gap_slope_with_log_volume_eV": -4.21, "log_moment_slope_with_log_volume": 0.09, "hydrostatic_bulk_modulus_GPa": 162}, "ground_state": {"method": "r²SCAN+U", "program": "dft", "energy_above_hull_meV_per_atom": 18, "band_gap_eV": 2.75, "magnetic_order": "antiferromagnetic"}, "notes_on_the_results": {"notes": ["With 2% less and more volume (steps of 0.02 in ln V), and the shape and atoms relaxed, in the same magnetic order, the pressure changes by +3.38 and −3.11 GPa, which is a bulk modulus of 162 GPa. Each 1% of volume changes a by 0.35% and c by 0.30%.", "The r²SCAN+U gap changes by +85 meV when squeezed and by −83 meV when stretched, so dE/d ln V is −4.21 eV and dE/dP is 25.9 meV per GPa.", "The gap stays direct, so the least direct gap has nearly the same slope.", "The integral of the spin density's size, which is 1.20 μB per atom, changes by −0.19% when squeezed and by +0.19% when stretched, so d ln m/d ln V is 0.09.", "The remaining notes are on the crystal's structure and ground state.", "A non-collinear magnetic order, of which none was calculated, is likely to be lower.", "In its magnetic order, a distortion shifts atoms by up to 0.03 Å, which is averaged out in the structure that is given."]}, "run_times": {"this_property": ["r²SCAN+U relaxation in a fixed cell, 7 runs (16 atoms, 216 k-points, spin-polarised): from 16 s (2 steps) to 26 s (4 steps) on 16 vCPUs (AMD EPYC), summing to 2.3 min.", "r²SCAN+U single point with band energies, 3 runs (16 atoms, 216 k-points, bands at 70 k-points, spin-polarised): 14 to 16 s each on 16 vCPUs (AMD EPYC), summing to 46 s.", "Together these used 49 vCPU-minutes."]}}